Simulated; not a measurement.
{"formula": "Sn3GeO8", "space_group": "Immm", "property": "pair of antisites", "of": {"defect": "Ge and Sn on each other's sites", "charge": 0}, "method": {"name": "r²SCAN supercell, relaxed in a fixed cell", "program": "dft", "known_error": "It wasn't checked against measurement; in seven tests a larger cell changed it by up to 0.34 eV, and may change it by more where the two atoms aren't neighbours or leave their sites."}, "notes": ["Two nearby atoms of unlike elements, from among Ge and Sn, were exchanged in a supercell of 96 atoms that repeats every 11.2 Å, and all atoms were relaxed in the fixed cell.", "Only the neutral defect was calculated, though in a crystal with a gap a charged one may cost less.", "An element's sites are numbered in the order in which the structure lists them.", "The values leave out spin–orbit coupling.", "The remaining notes are on the crystal's structure and ground state.", "The gap of an oxide of Zn, Cd, In or tetravalent Sn in r²SCAN is often half the real one."], "values": {"energy_to_exchange_two_nearby_atoms_eV": -0.19}, "structure": {"cell": {"a": 6.239, "b": 6.609, "c": 6.627}, "sites": [["Sn", "2a", 0, 0, 0], ["Sn", "4f", 0.2494, 0.5, 0], ["Ge", "2b", 0, 0.5, 0.5], ["O", "4g", 0, 0.3028, 0], ["O", "4h", 0, 0.2028, 0.5], ["O", "8m", 0.2675, 0, 0.1874]], "relaxed_in": "r²SCAN", "starting_structure": "an ordered model of a disordered alloy, made by putting other elements into a structure from the Materials Project or the Crystallography Open Database and relaxing it with the learned potential PET-OMat"}, "ground_state": {"method": "r²SCAN", "program": "dft", "energy_above_hull_meV_per_atom": 35, "magnetic_order": "none"}, "notes_on_the_results": {"notes": ["The cheapest pair is Ge–Sn1 (3.12 Å), whose exchange takes −0.19 eV. Since that is below zero, the crystal is lower with some atoms exchanged than in this order.", "The mean distance to the atoms that were nearest to each site goes from 1.93 to 2.06 Å with Sn on Ge's site (6 O) and from 2.05 to 1.92 Å with Ge on Sn1's site (6 O).", "The crystal's gap in r²SCAN is 1.77 eV, and the swap leaves no level deep in it, and no free electrons or holes.", "A learned potential (PET-OMat) gave DFT its first guesses, and found no other low minimum by pushing the atoms around this pair, leaving aside any in which it goes back. Also relaxed: Ge–Sn2 (3.66 Å), 0.11 eV higher."]}, "run_times": {"this_property": ["The learned potential PET-OMat, relaxations of a supercell with an antisite pair (96 atoms, 2 defect positions): 68 s on 16 vCPUs (AMD EPYC).", "r²SCAN relaxation in a fixed cell, 3 runs (96 atoms, 4 k-points): from 20 s (5 steps) to 37 s (6 steps) on 16 vCPUs (AMD EPYC), summing to 85 s.", "r²SCAN single point, 6 runs (96 atoms): from 36 s (4 k-points, spin-polarised) to 47 s (16 k-points) on 16 vCPUs (AMD EPYC), summing to 3.9 min.", "r²SCAN single point, 2 runs (12 atoms): 6 s (32 k-points) and 8 s (128 k-points) on 4 vCPUs (AMD EPYC).", "Together these used 1.7 vCPU-hours.", "Its runs, timed or not, include those on the perfect crystal."]}}